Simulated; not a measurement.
{"formula": "BaBi3", "space_group": "C2/m", "property": "optical response and colour of a metal", "method": {"name": "r²SCAN+rVV10", "program": "dft", "known_error": "In our tests on 21 metals, its reflectance near 633 nm missed the measured one by 4 percentage points in the median, but by 19 to 28 in copper, TiN and AuAl₂, and in an earlier test by 38 in VN."}, "notes": ["The spectrum is that of independent particles, without local fields or spin–orbit coupling. The free electrons' damping isn't calculated, but taken as 0.1 eV. The transitions between bands are smeared by 0.1 eV, and their lifetimes, which would smooth peaks and dips, are left out.", "A reflectance is a flat surface's at normal incidence, and the colour is that of its mirror reflection in daylight. They and ε are means over polarisations. The film is free-standing and has that mean ε, and the sunlight is AM1.5G. The sphere is far smaller than the wavelength, and a value for a range is a mean over photon energy.", "The lowest plasmon is taken as the first energy at which ε₁ rises through zero with an ε₂ under 2, or under 5 if that zero is sharp. The strongest peak of energy loss can lie far higher. Over 8 eV ε₁ often grazes zero, so the plasmon can be many eV wide, and another zero could have counted. Its energy hasn't been tested against measurement."], "caution": "The crystal's structure or ground state is in some doubt; see the notes after the results.", "structure": {"cell": {"a": 11.123, "b": 8.667, "c": 6.686, "beta": 112.42}, "sites": [["Ba", "4i", 0.1644, 0, 0.3098], ["Bi", "4i", 0.4778, 0, 0.7637], ["Bi", "8j", 0.1388, 0.2101, 0.7884]], "relaxed_in": "r²SCAN+rVV10", "starting_structure": "a calculated one from the Alexandria database"}, "values": {"unscreened_plasma_energy_of_free_electrons_eV": 2.57, "least_unscreened_plasma_energy_over_polarisations_eV": 1.67, "polarisation_of_plasmon_and_onset": "in the direction in which the crystal conducts best", "lowest_plasmon_eV": 11.2, "interband_onset_eV": null, "reflectance_percent": {"450 nm": 56, "550 nm": 55, "633 nm": 53, "650 nm": 53}, "permittivity_at_633_nm": {"ε1": 9.3, "ε2": 27}, "interband_ε2": {"0.5 eV": 15, "0.75 eV": 12, "1 eV": 13, "1.25 eV": 15, "1.5 eV": 21, "2 eV": 27, "3 eV": 13, "5 eV": 6.4}, "colour_CIELAB": {"L*": 79, "a*": -1, "b*": -1, "C*": 1}, "sunlight_absorbed_by_an_opaque_piece_percent": 50, "daylight_through_a_10_nm_film_percent": 18, "width_of_hyperbolic_range_eV": 0.0, "absorption_of_a_small_sphere_in_water_um2_per_um3": {"400 to 700 nm": 13, "700 to 1350 nm": 3.5}, "mean_interband_ε2_from_800_to_2500_nm": 15}, "ground_state": {"method": "r²SCAN+rVV10", "program": "dft", "energy_above_hull_meV_per_atom": 20, "magnetic_order": "none"}, "notes_on_the_results": {"notes": ["The free electrons' plasma energy is 2.57 eV (3.4 along b, 2.3 at 40° from a and 1.7 at 18° from c). The plasmon is given for light polarised in the direction in which the crystal conducts best. That polarisation's ε₁ first rises through zero at 0.67 eV, but with an ε₂ of 19 that is too damped to count as a plasmon. The lowest zero that is sharp, or has little loss, is the plasmon at 11.20 eV.", "Up to 8 eV, the mean ε₂ of the transitions between bands has a local peak of 27 at 2.0 eV. For light polarised in the direction in which the crystal conducts best, the ε₂ of the transitions between bands is already over 1 at 0.3 eV, the lowest energy that is looked at, so no onset is given. A clear window, in which it stays under 1 just above the plasmon, is looked for only where the plasmon lies under 5 eV.", "At 633 nm, by axis, ε is 6.0 + 34i along b, 9.7 + 18i nearly perpendicular to the bc plane and 12 + 29i at 10° from c. Depending on the polarisation, the reflectance runs from 43 to 60%, a contrast of 16 points by the unrounded values.", "The absorption of a small sphere of it in water has no strong, clear peak between 0.5 and 5 eV, but rises to 82 μm² per μm³ by 5 eV. The sphere's plasmon needs ε₁ near −3.5 and a small ε₂.", "From 2.06 eV to 4.23 eV, ε₁ is negative for one polarisation and positive for another, and that is the widest of several such stretches. But to count as hyperbolic it has to be larger in size than ε₂ in both, and no such range is 0.05 eV wide. Within that stretch it comes nearest at 2.47 eV, where ε is −7.2 + 19i along b and 6.3 + 16i at 13° from a.", "The remaining notes are on the crystal's structure and ground state.", "Learned potentials relaxed some other structures of this formula and put them higher, and DFT didn't calculate them, so one may still be lower."]}, "run_times": {"this_property": ["r²SCAN+rVV10 single point with independent-particle optics (8 atoms, 196 k-points, 98-point k-mesh for the optics, 145 bands, k·p interpolation between the k-points): 38 s on 16 vCPUs (AMD EPYC)."]}}